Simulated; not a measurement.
{"material": "amorphous Ge₂₀As₁₉Te₆₁", "family": "infrared chalcogenide glasses", "design": {"base": "Te", "second": "As", "second_percent": 19, "third": "Ge", "third_percent": 20, "fourth": null, "fourth_percent": 0}, "nominal_atomic_percent": {"As": 19.0, "Ge": 20.0, "Te": 61.0}, "method": "A learned potential (a NEP) cooled 6 melts of about 100 atoms (starting temperature 1200 K) at 0.7 K/ps, under 0.3 GPa, and another, PET-MAD, annealed them. r²SCAN+rVV10 then relaxed each glass's atoms and volume at 0 K. The melts were cooled under a load, which was chosen to bring six trial glasses near their measured densities. So fast a quench leaves more disorder than a real glass has, and the composition may really crystallise or unmix. The cells were relaxed in r²SCAN+rVV10 at one k-point, without spin, first by VASP and then more tightly by our DFT code, which moved a cell's atoms by up to 0.46 Å. The density, the neighbours, the spectrum and HSE06's levels are our DFT code's, of the cells as it left them. The moduli, the formation energy and any dielectric constant are VASP's, of the cells as VASP had left them. A cell counts as relaxed if no force is over 0.15 eV/Å. A learned potential proposes how the ions follow a strain or a field, and directions in which it slides are pinned. That can leave one cell's modulus a fifth too high. The moduli are Voigt's averages, an upper bound. Neighbours are counted within 0.4 Å of the sum of their covalent radii but not across four-membered rings, and their means are over the atoms. The mean bond length averages each kind of bond's median. The formation energy is from the elements' crystals and molecules, whose runs had their own cutoff and k-meshes, with no correction. The electrons' responses are plain r²SCAN's. The spectrum is our DFT code's, of independent electrons on a 2×2×2 mesh, with the empty bands raised by HSE06's shift. Tauc's line is fitted where α is 100,000 to 400,000 per cm. The index is at 1550 nm, from that spectrum alone. The index leaves out the defects' absorption, below the Tauc gap or under 0.25 eV in r²SCAN. A nearly gapless cell's index can be a fifth from the others'. The gap between a cell's HSE06 levels is left out where its gap at Γ in r²SCAN+rVV10 is under 0.25 eV, as such a cell may have a lower state with spin. In plain r²SCAN the mean gap of the cells whose HSE06 gaps are given is 0.47 eV at Γ, but 0.32 eV on the spectrum's mesh, so a gap at Γ can overstate a cell's band gap.", "check_against_measurements": {"summary": "Against measurements on chalcogenide films and glasses, this method's mean error, and its root-mean-square error in a change, were: density 3% low and 4% (32 cases, and 1 with no value); Young's modulus 14% low and 20% (32 cases); index 7% high and 11% (18 cases); dielectric constant κ 4% high and 24% (8 cases, and 2 with no value); Tauc gap 22% low and 29% (27 cases). Over amorphous materials of all sorts, they were 1% high and 2% for 50 bond lengths, and 1% high and 13% for 53 coordination numbers. Between like materials the Tauc gap did no better than predicting no change. There were too few cases to judge dielectric constant κ. No formation energy or thermal conductivity was compared. The check didn't have our DFT code's relaxation, spectra and levels, so the errors with those are untested.", "properties": {"density": {"bar": "met", "least_change_taken_as_resolved": "10%"}, "Young's modulus": {"bar": "missed, with an error in a change of 20%, against a bar of 13% and 44% for predicting no change", "least_change_taken_as_resolved": "22%"}, "refractive index": {"bar": "missed, with an error in a change of 11%, against a bar of 3.5% and 22% for predicting no change", "least_change_taken_as_resolved": "13%"}, "mean bond length": {"bar": "missed, with an error in a change of 2.7% among films, against a bar of 2% and 22% for predicting no change", "least_change_taken_as_resolved": "4%"}, "mean coordination number": {"bar": "missed, with an error in a change of 13% (15% among films), against a bar of 10% and 69% for predicting no change", "least_change_taken_as_resolved": "17%"}}, "failed": {"Tauc gap, between like materials": "an error in a change of 29%, against a bar of 9% and 24% for predicting no change"}}, "density_g_per_cm3": {"mean": 5.389, "standard_error": 0.038, "cells": 6}, "youngs_modulus_gpa": null, "refractive_index": {"mean": 4.353, "standard_error": 0.081, "cells": 6}, "tauc_gap_ev": {"mean": 0.602, "standard_error": 0.023, "cells": 6}, "mean_coordination": {"mean": 2.65, "standard_error": 0.016, "cells": 6}, "mean_bond_length_angstrom": {"mean": 2.649, "standard_error": 0.008, "cells": 6}, "formation_energy_ev_per_atom": {"mean": 0.08, "standard_error": 0.002, "cells": 6}, "reuss_lower_bound_on_youngs_modulus_gpa": null, "neighbours": {"As": {"As": {"number": 0.93, "median_distance_angstrom": 2.494}, "Ge": {"number": 0.43, "median_distance_angstrom": 2.492}, "Te": {"number": 1.675, "median_distance_angstrom": 2.649}}, "Ge": {"As": {"number": 0.408, "median_distance_angstrom": 2.492}, "Ge": {"number": 0.167, "median_distance_angstrom": 2.519}, "Te": {"number": 3.192, "median_distance_angstrom": 2.641}}, "Te": {"As": {"number": 0.522, "median_distance_angstrom": 2.649}, "Ge": {"number": 1.046, "median_distance_angstrom": 2.641}, "Te": {"number": 0.596, "median_distance_angstrom": 2.832}}}, "spectrum": {"note": "Near and below the gap it includes the defect states that so fast a quench leaves. There one cell's transition can dominate, and so coarse a mesh can exaggerate it. Points that those lowest transitions dominate are left out.", "photon_energy_ev": [0.1, 1.1, 1.6, 2.1, 2.6, 3.1, 3.6], "epsilon_2": [0.0, 6.934, 12.337, 15.214, 15.41, 14.282, 12.998]}, "each_cells_hse06_gap_between_levels_at_gamma_ev": [null, null, 0.853, 0.427, 0.9, 0.649], "hse06_shift_of_the_spectrum_ev": 0.292, "each_cells_refractive_index": [4.253, 4.323, 4.565, 4.57, 4.067, 4.38], "notes_on_the_results": {"why_null": "Values of youngs_modulus_gpa and reuss_lower_bound_on_youngs_modulus_gpa that aren't known to be sound are left out.", "remarks": ["Cell 1 gave no response to a field. As VASP had left it, its gap in r²SCAN is under 0.25 eV, which is too narrow for a finite field.", "Cell 2 gave no response to a field. As VASP had left it, its gap in r²SCAN is under 0.25 eV, which is too narrow for a finite field.", "Cell 4 gave no response to a field. As VASP had left it, its gap in r²SCAN is under 0.25 eV, which is too narrow for a finite field.", "HSE06's highest filled and lowest empty levels at Γ may be a defect's.", "HSE06's shift is how much further apart it puts the six levels on each side of the gap, on average, than r²SCAN does.", "Tauc's line is fitted to the cells' mean r²SCAN spectrum of independent electrons, raised by HSE06's shift, where α is 100,000 to 400,000 cm⁻¹.", "The cells that have a spectrum have a mean density of 5.389 g/cm³.", "These cells' mean spectrum absorbs at the index's wavelength (α is about 40,000 cm⁻¹), so that figure is the real part."]}, "run_times": ["melt and quench on a learned NEP in LAMMPS, and an anneal on PET-MAD-S 1.6, 6 runs (98 to 102 atoms): 970 to 1,020 s each on 4 vCPUs (AMD EPYC).", "r²SCAN+rVV10 relaxation in our DFT code, 6 runs (98 to 102 atoms): 82 to 458 s each on 8 vCPUs (AMD EPYC, Intel Xeon).", "r²SCAN optical spectrum and HSE06 levels in our DFT code, 6 runs (98 to 102 atoms): 117 to 165 s each on 16 vCPUs (AMD EPYC)."]}